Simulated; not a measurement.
{"formula": "Rb2Cd(SeO3)2", "space_group": "R-3m", "property": "point defect", "of": {"defect": "F on O's site"}, "method": {"name": "HSE06 supercell at one k-point, with the atoms held where r²SCAN left them after a search in PBEsol, and corrected for its size", "program": "VASP 6.6.1, with our DFT code for the band gap and the permittivities, and pydefect 0.10.1 for the correction"}, "notes": ["Charges from +1 to −1 were calculated, in a supercell of 66 atoms whose images lie 11.0 Å apart. There, at one mean-value k-point, away from Γ, VASP relaxed eight defect structures with PBEsol, and then, with r²SCAN, the best at each charge that the defect held. A relaxation stops, often at its first step in the second functional, once it is predicted to gain under 4 meV more in the first or 8 meV in the second, and that gain is counted. One that runs out of steps may have up to 50 meV left. The size correction (after Kumagai and Oba) uses a static permittivity of 5.0 to 9.0 by axis.", "Only the nearest neighbours are listed, so longer bonds may be left out.", "The remaining notes are on the crystal's structure and ground state.", "The gap in r²SCAN is typically 20 to 30% too narrow, by our tests."], "caution": "Some of these results are doubtful; see the notes after them.", "structure": {"cell": {"a": 5.756, "c": 19.718}, "sites": [["Rb", "6c", 0, 0, 0.1968], ["Cd", "3a", 0, 0, 0], ["Se", "6c", 0, 0, 0.3732], ["O", "18h", 0.1546, 0.8454, 0.5903]], "relaxed_in": "r²SCAN", "starting_structure": "a measured one from the Crystallography Open Database"}, "values": {"host_band_gap_eV": 5.45, "stable_charges": [1, 0, -1], "transition_levels": [{"charges": "+1/0", "above_valence_band_eV": 2.61, "below_conduction_band_eV": 2.84}, {"charges": "0/-1", "above_valence_band_eV": 3.53, "below_conduction_band_eV": 1.92}]}, "ground_state": {"method": "r²SCAN", "program": "our DFT code", "energy_above_hull_meV_per_atom": 0, "magnetic_order": "none"}, "notes_on_the_results": {"notes": ["VASP then ran HSE06 on three of the defect's structures and on the perfect cell, with the atoms held. Those are the states that were stable in r²SCAN or might become so, and the hybrid hasn't tested any other charge. The valence-band top is the perfect cell's highest level, moved by r²SCAN's step from its k-point to the true top, and the gap of 5.4 eV is HSE06's by our DFT code.", "As the Fermi level rises through the gap, the defect's charge goes from +1 to 0, then −1. (+1/0) lies 2.61 eV above the valence-band top and 2.84 eV below the conduction-band bottom. (0/−1) lies 3.53 eV above the valence-band top and 1.92 eV below the conduction-band bottom.", "Counting from the valence-band top, the study from r²SCAN's energies, in the same gap, has (+1/0) at 2.50 eV; (0/−1) at 3.53 eV.", "At a charge of +1, it has 1 Se at 1.87 Å, where O had 1 Se at 1.70 Å. At a charge of 0, with one unpaired electron and 52% of the atoms' spin on one Se, it has 1 Cd at 2.25 Å, 1 Se at 2.46 Å and 3 Rb at 2.71 to 2.95 Å, where O had 1 Se at 1.70 Å, 1 Cd at 2.33 Å and 2 Rb at 3.12 Å, and lies 0.4 Å off the site. At a charge of −1, it has 1 Cd at 2.20 Å and 3 Rb at 2.60 to 2.80 Å, where O had 1 Se at 1.70 Å and 1 Cd at 2.33 Å (of which 1 Se is now 2.80 Å away), and lies 0.6 Å off the site.", "HSE06 often makes so wide a gap too narrow, by a few tenths of an eV or, in the widest, by over 2 eV, so levels may lie further from one edge or both than is given, and one just inside the true gap may be missed."], "on_the_method": {"known_error": "Twenty donors' levels were 0.13 eV from measured ones on average, but the eight deeper than 0.1 eV were 0.3 off and the worst 1.2."}}, "run_times": {"this_property": ["Our DFT code, r²SCAN single point (11 atoms, 4×4×4 k-mesh): 9 s on 4 vCPUs (Intel Xeon).", "Our DFT code, HSE06 single point with band energies (11 atoms, 36 k-points, bands at 3 k-points): 24 s on 16 vCPUs (Intel Xeon).", "Our DFT code, r²SCAN single point with band energies (11 atoms, 108 k-points, bands at 4 k-points): 11 s on 4 vCPUs (Intel Xeon).", "Our DFT code, r²SCAN DFPT Γ-point phonons, permittivity and Born charges with their ground state (11 atoms, 4×4×4 k-mesh, further k-points of its own for the field's response): 36 s on 16 vCPUs (Intel Xeon).", "pydefect, finite-size charge corrections, 9 runs: 2 to 3 s each on 4 vCPUs, summing to 22 s.", "Its runs, timed or not, include those on the perfect crystal, and the semilocal search for the defect's structures."]}}